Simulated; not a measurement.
{"formula": "C10H10FeN12O2", "space_group": "P2_1/c", "property": "refractive index and optical absorption", "method": {"name": "r²SCAN+rVV10 by independent particles, moved to HSE06's gap, without excitons, local fields, phonons or spin–orbit coupling", "program": "dft"}, "notes": ["The onsets rest on HSE06's gap, which is too narrow in such crystals, and leave out excitons, which lower a real edge and so take back much of that error, or reverse it. In our two tests, that gap lay 0.3 and 0.4 eV above the measured edge of absorption."], "caution": "Some of these results are doubtful; see the notes after them.", "values": {"refractive_index_at_long_wavelengths": 1.92, "electronic_permittivity": 3.67, "refractive_index_at_589_nm": 2.02, "refractive_index_at_589_nm_by_polarisation": {"at 49° from c": 1.59, "at 30° from a": 2.15, "along b": 2.27}, "birefringence_at_long_wavelengths": 0.521, "birefringence_at_589_nm": 0.683, "abbe_number": null, "onset_of_direct_absorption_at_1_per_μm_eV": 2.78, "onset_above_band_gap_eV": 0.15, "onset_of_direct_absorption_at_10_per_μm_eV": 3.01, "direct_absorption_at_589_nm_per_μm": 0, "efficiency_of_an_ideal_solar_cell_0.5_μm_thick_by_direct_absorption_percent": 7.2}, "structure": {"cell": {"a": 6.119, "b": 10.773, "c": 10.415, "beta": 108.8}, "sites": [["Fe", "2a", 0, 0, 0], ["C", "4e", 0.0491, 0.2474, 0.57], ["C", "4e", 0.1162, 0.7027, 0.3729], ["C", "4e", 0.1251, 0.1254, 0.5828], ["C", "4e", 0.2742, 0.2101, 0.9382], ["C", "4e", 0.3486, 0.1671, 0.4523], ["O", "4e", 0.2401, 0.5254, 0.6782], ["N", "4e", 0.1243, 0.1678, -0.0025], ["N", "4e", 0.1813, 0.5846, 0.4012], ["N", "4e", 0.2228, 0.7466, 0.7928], ["N", "4e", 0.2758, 0.0841, 0.525], ["N", "4e", 0.334, 0.5629, 0.3362], ["N", "4e", 0.3574, 0.664, 0.2714], ["H", "4e", 0.0591, 0.0601, 0.6406], ["H", "4e", 0.2366, 0.6078, 0.7222], ["H", "4e", 0.3358, 0.1442, 0.8794], ["H", "4e", 0.396, 0.5121, 0.6744], ["H", "4e", 0.4697, 0.1354, 0.403]], "relaxed_in": "r²SCAN+rVV10", "starting_structure": "a measured one from the Crystallography Open Database"}, "ground_state": {"method": "r²SCAN+rVV10", "program": "dft", "energy_above_hull_meV_per_atom": 255, "magnetic_order": "none"}, "notes_on_the_results": {"notes": ["The shift to HSE06's gap, of 1.43 eV, is probably set by d or f levels. It would then be false for the other transitions, and this spectrum far from the real one.", "Every transition is moved up by 1.43 eV, which makes the least direct gap 2.63 eV, as in HSE06. That is also its band gap.", "The transition across r²SCAN+rVV10's least direct gap, at Γ, is forbidden or nearly so: its Kane energy 2|p|²/m is under 0.01 eV. The first transition at that point whose mean Kane energy is 1 eV or more lies 2.14 eV higher.", "Some polarisation reaches 1 per μm at 2.73 eV, and at 3.14 eV all of them do, a spread of 0.42 eV. The first polarisation lies along b and the last at 4° from c, 90° apart.", "Up to 10 eV, the mean ε₂, smoothed by 0.1 eV, has 6 peaks, of which the lowest in energy and the most prominent are 3.8 at 3.2 eV, 3.7 at 4.9 eV, 3.2 at 6.0 eV and 3.1 at 7.7 eV.", "The mean index rises by 0.1381 from 656 to 486 nm, for an Abbe number of 7.4, which doesn't count, since the crystal absorbs at or near those wavelengths.", "Sunlight (AM1.5G) offers 4.7 mA/cm² above the band gap of 2.63 eV, of which a film 500 nm thick on a mirror, with no reflection at its front, absorbs 3.4. With only the radiative loss of a perfect absorber with that gap, a film's efficiency would be 7.2%. That is as uncertain as the absorption near the edge.", "The shift exceeds the gap that it corrects, so the strength of the absorption near the edge is uncertain.", "If this gap lies between the filled and the empty d levels of Fe, HSE06 may overstate it, since in pyrite it sets such levels over 1 eV farther apart than GW does (Zhang and Jiang, 2021, Front. Chem. 9, 747972). The onsets would then be too high, and the index too low.", "The remaining notes are on the crystal's structure and ground state.", "Its volume ends 10% smaller and its cell's b ends 6% shorter than in the measured structure from which it began. The calculation leaves out thermal and zero-point expansion.", "In our tests on crystals of molecules, so narrow a gap in r²SCAN+rVV10 was typically 40 to 50% narrower than HSE06's."], "on_the_method": {"known_error": "In our test on pyrite, in which so large a shift was set by d levels, this method put the edge of absorption over 1 eV too high."}}, "run_times": {"this_property": ["HSE06 single point with band energies (70 atoms, 24 k-points, bands at 4 k-points): 79 s on 32 vCPUs (Intel Xeon).", "r²SCAN+rVV10 single point with independent-particle optics (70 atoms, 36 k-points, 310 bands, k·p interpolation between the k-points): 64 s on 16 vCPUs (Intel Xeon).", "r²SCAN+rVV10 single point with independent-particle optics (70 atoms, 36 k-points, 1 k-point for the optics, 93 empty bands): 45 s on 16 vCPUs (Intel Xeon).", "Together these used 71 vCPU-minutes."]}}